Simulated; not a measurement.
{"formula": "Ba2CaTeO6", "space_group": "Fm-3m", "property": "electric field gradients and quadrupole couplings", "method": {"name": "r²SCAN", "program": "dft", "known_error": "In our tests on 74 crystals, 83 quadrupole couplings of various elements lay typically 10% from the measured ones, and within 25% four times in five, though small ones can be far off."}, "notes": ["The gradients are for atoms at rest. Vzz is the tensor's principal value of largest size. A coupling is the size of eQVzz/h, for the isotope's tabulated quadrupole moment Q (Stone, IAEA, INDC(NDS)-0833, 2021).", "Spin–orbit coupling is left out, which can move the gradients at and beside Te. In our tests it moved some heavy elements' by next to nothing, and Bi's in Bi₂Se₃ by over half.", "The remaining notes are on the crystal's structure and ground state.", "The gap in r²SCAN is typically 20 to 30% too narrow, by our tests."], "values": {"sites": {"Ba": {"Vzz_1e21_V_per_m2": 0.0}, "Ca": {"Vzz_1e21_V_per_m2": 0.0}, "Te": {"Vzz_1e21_V_per_m2": 0.0}, "O": {"Vzz_1e21_V_per_m2": 9.6, "asymmetry": 0.0, "Vzz_axis": "along ⟨100⟩ (towards a neighbouring Te)", "isotope": "17O", "quadrupole_coupling_size_MHz": 5.94, "highest_NQR_line_MHz": 1.78}}}, "structure": {"cell": {"a": 8.41}, "sites": [["Ba", "8c", 0.25, 0.25, 0.25], ["Ca", "4a", 0, 0, 0], ["Te", "4b", 0.5, 0.5, 0.5], ["O", "24e", 0.2705, 0, 0]], "relaxed_in": "r²SCAN", "starting_structure": "a calculated one from the Materials Project"}, "ground_state": {"method": "r²SCAN", "program": "dft", "energy_above_hull_meV_per_atom": 0, "magnetic_order": "none"}, "notes_on_the_results": {"notes": ["By Löwdin's projections, O's p orbital along the axis of Vzz holds 1.51 electrons, and the two across it 1.77 each on average. These counts move charge from anions to cations, so they compare only between sites with like neighbours, and to about 0.03 electron. They can explain a change of tens of percent in a gradient, but no smaller one."]}, "run_times": {"this_property": ["r²SCAN single point with electric field gradients (10 atoms, 7×7×7 k-mesh): 3 s on 4 vCPUs (AMD EPYC).", "r²SCAN single point (10 atoms, 7×7×7 k-mesh): 4 s on 4 vCPUs (AMD EPYC).", "Together these used 28 vCPU-seconds."]}}